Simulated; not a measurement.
{"series": "Capture at the levels of Ti_Hf in Hf₀.₅Zr₀.₅O₂ in hafnia's polar orthorhombic form, with Hf and Zr in alternate (001) planes", "what_changes": "the charge", "about": "These values are gathered from the members' own records, and the series may have further members that aren't given here. A pair of members is compared in the methods that have both. The methods disagree on it if two put it in opposite orders, each by more than any stated margin, and it's otherwise too close to tell if one is within that margin. Signs are counted likewise. A percentage is null where the mean size is within the margin. Agreement between methods doesn't show that they're right.", "quantities": [{"quantity": "the level above the valence band, in eV", "methods_and_checks": ["DFT, in supercells of 120 to 224 sites, with the screened hybrid HSE06, r²SCAN with 1/ε∞ of exact exchange (DD-r²SCAN), the middle-range hybrid HISS and plain r²SCAN. Each has its own band edges and its own curves, along the line between the two charges' minima. A small v is a vacancy. HSE06's levels passed their lab check, missing 55 measured ones, mostly in Si, Ge and GaN, by 0.13 eV on average (10% of the gap), while HISS's and r²SCAN's failed it. HSE06's differences within a host missed by 0.14 eV, nearly their own mean size, its only three in oxides were about 0.4 eV too shallow, and no gate oxide or silicon nitride was checked."], "members": [{"member": "(+2/+1)", "note": "Its own record has further notes. It's outside the gap in r²SCAN. The search for starts, in HSE06 or r²SCAN, met a state well under its own lowest Ti_Hf(+2), at this charge or another, in which the host had rearranged further or another defect had formed. That state wasn't taken as a start. The search for starts, in HSE06 or r²SCAN, met a state well under its own lowest Ti_Hf(+1), at this charge or another, in which the host had rearranged further or another defect had formed. That state wasn't taken as a start.", "HSE06": 0.44, "DD-r²SCAN": 0.82, "HISS": 0.93, "r²SCAN": -0.24}, {"member": "(+1/0)", "note": "Its own record has further notes. It's outside the gap in r²SCAN. The search for starts, in HSE06 or r²SCAN, met a state well under its own lowest Ti_Hf(+1), at this charge or another, in which the host had rearranged further or another defect had formed. That state wasn't taken as a start.", "HSE06": 0.55, "DD-r²SCAN": 0.93, "HISS": 1.02, "r²SCAN": -0.05}, {"member": "(0/-1)", "HSE06": 3.7, "DD-r²SCAN": 3.98, "HISS": 3.89, "r²SCAN": 3.28}, {"member": "(-1/-2)", "HSE06": 5.09, "DD-r²SCAN": 5.38, "HISS": 5.65, "r²SCAN": 4.23}], "agreement": {"margin": 0.03, "all methods": {"on_each_pair's_order": {"agree": 6, "disagree": 0}}, "DD-r²SCAN against HSE06": {"on_each_member's_sign": {"agree": 4, "disagree": 0}, "on_each_pair's_order": {"agree": 6, "disagree": 0}, "mean_difference": 0.332, "mean_absolute_difference_as_percent_of_the_mean_size": 13.6, "mean_absolute_difference_in_changes_between_members_as_percent_of_their_mean_size": 2.3}, "HISS against HSE06": {"on_each_member's_sign": {"agree": 4, "disagree": 0}, "on_each_pair's_order": {"agree": 6, "disagree": 0}, "mean_difference": 0.428, "mean_absolute_difference_as_percent_of_the_mean_size": 17.5, "mean_absolute_difference_in_changes_between_members_as_percent_of_their_mean_size": 6.6}, "r²SCAN against HSE06": {"on_each_pair's_order": {"agree": 6, "disagree": 0}, "mean_difference": -0.64, "mean_absolute_difference_as_percent_of_the_mean_size": 26.2, "mean_absolute_difference_in_changes_between_members_as_percent_of_their_mean_size": 8.2}}}, {"quantity": "the mean of the two charges' relaxation energies, in eV", "methods_and_checks": ["DFT, in supercells of 120 to 224 sites, with the screened hybrid HSE06, r²SCAN with 1/ε∞ of exact exchange (DD-r²SCAN), the middle-range hybrid HISS and plain r²SCAN. Each has its own band edges and its own curves, along the line between the two charges' minima. A small v is a vacancy. These missed their lab check: 20 in HSE06, mostly in GaN, were too large by 0.17 eV on average (53% of their mean), as an offset and not a factor, though changes within a host were good to 28%."], "members": [{"member": "(+2/+1)", "note": "Its own record has further notes. HSE06's, DD-r²SCAN's and r²SCAN's rest on an extended curve.", "HSE06": 1.22, "DD-r²SCAN": 1.33, "HISS": 1.46}, {"member": "(+1/0)", "note": "Its own record has further notes. HSE06's, DD-r²SCAN's and r²SCAN's rest on an extended curve.", "HSE06": 1.3, "DD-r²SCAN": 1.3, "HISS": 1.42}, {"member": "(0/-1)", "HSE06": 1.1, "DD-r²SCAN": 1.13, "HISS": 1.23}, {"member": "(-1/-2)", "note": "r²SCAN's rests on an extended curve.", "HSE06": 0.88, "DD-r²SCAN": 0.94, "HISS": 1.05, "r²SCAN": 0.65}]}, {"quantity": "the classical barrier to capturing an electron, in eV, where the level is in the gap and the curves give one under 2.5", "methods_and_checks": ["DFT, in supercells of 120 to 224 sites, with the screened hybrid HSE06, r²SCAN with 1/ε∞ of exact exchange (DD-r²SCAN), the middle-range hybrid HISS and plain r²SCAN. Each has its own band edges and its own curves, along the line between the two charges' minima. A small v is a vacancy. These missed their lab check: half of 16 in HSE06 were 0.12 to 2.3 eV where the measured activation energy is under 0.09, so a high one doesn't show that the real capture is slow."], "members": [{"member": "(+2/+1)", "note": "Its own record has further notes. HSE06's is over 2.5."}, {"member": "(+1/0)", "note": "Its own record has further notes."}, {"member": "(0/-1)", "note": "DD-r²SCAN's and r²SCAN's rest on an extended curve.", "r²SCAN": 0.03}, {"member": "(-1/-2)", "note": "DD-r²SCAN's rests on an extended curve.", "HSE06": 0.03, "DD-r²SCAN": 0.0, "HISS": 0.01, "r²SCAN": 0.06}]}, {"quantity": "the classical barrier to capturing a hole, in eV, where the level is in the gap and the curves give one under 2.5", "methods_and_checks": ["DFT, in supercells of 120 to 224 sites, with the screened hybrid HSE06, r²SCAN with 1/ε∞ of exact exchange (DD-r²SCAN), the middle-range hybrid HISS and plain r²SCAN. Each has its own band edges and its own curves, along the line between the two charges' minima. A small v is a vacancy. These missed their lab check: half of 16 in HSE06 were 0.12 to 2.3 eV where the measured activation energy is under 0.09, so a high one doesn't show that the real capture is slow."], "members": [{"member": "(+2/+1)", "note": "Its own record has further notes. DD-r²SCAN's rests on an extended curve.", "DD-r²SCAN": 0.05, "HISS": 0.05}, {"member": "(+1/0)", "note": "Its own record has further notes. HSE06's, DD-r²SCAN's and HISS's rest on an extended curve.", "HSE06": 0.09, "DD-r²SCAN": 0.02, "HISS": 0.03}, {"member": "(0/-1)"}, {"member": "(-1/-2)", "note": "HSE06's is over 2.5."}]}]}